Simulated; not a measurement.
{"material": "amorphous SiO₂/largely crystalline HfO₂ with an oxide layer of 75% Ho and 25% Ti", "family": "dipole layers between amorphous silica and largely crystalline hafnia", "design": {"dopant": "Ti", "codopant": "Ho", "share": 75}, "added_cations_1e14_per_cm2": {"Ho": 5.44, "Ti": 1.81}, "method": "Learned potentials made this structure. NEP89 quenched the two films, and PET-MAD relaxed them, and then, with every mass set to 25 u, melted the middle of the stack at 5000 K, held it at 3200 K for 4.5 ps, cooled it to 1400 K in 9 ps and then to 100 K, and relaxed it. r²SCAN in our DFT code at 500 eV (PAW, Γ point, dipole correction) then relaxed it for up to 12 steps, towards 0.12 eV/Å. Atoms tagged 0 stayed where the potentials put them, and those tagged 2 moved as one body. The undoped stacks' and crystalline oxides' values were calculated beforehand in our DFT code, with the same PAW files. A threshold shift is the vacuum step of a blank, which is the same stack with a layer of HfO₂, less this stack's. The learned potential is poor for open 4f shells, so it melted Y in place of Ho, and only the DFT relaxation tells the two apart. There Ho is trivalent, with its 4f electrons held in the core, so their levels are left out of the gap.", "check_against_measurements": "This method missed its check: for six elements, differences between mean shifts were 0.32 V off, where 0.25 was allowed and predicting no change gives 0.44. That supports a large change's direction, and not its size. The other quantities are unchecked. No measured shift was compared for Ho. Measured with Ti alone, in other stacks: about +0.25 V for 1 nm of its oxide (Maeng et al., Applied Physics Letters 96, 082905, 2010).", "limits": "There is no silicon channel, gate metal or fixed charge, and the layer was put at the interface by hand. The potentials have no explicit long-range electrostatics. PET-MAD's energies favour large dipoles more than r²SCAN's do, so it probably exaggerates differences between layers. The slab's free faces can set its gap. The melt's height is fixed by an assumed volume for each oxide, which the added thickness mostly repeats.", "note": "This is one small glass. Its step scatters from glass to glass by 0.6 to 1.2 V, depending on the layer, so only the mean of many is a prediction. A state's shares are as our DFT code divides it among the atoms, and another division would give other shares.", "caution": "Some of these results are doubtful; see the notes after them.", "zero_of_the_shifts": "The blank only adds HfO₂ to HfO₂, which should shift nothing, yet its vacuum step lies 0.26 ± 0.05 V from that of the stack with no layer, for an unknown cause. So the zero of these shifts is unsure by about that much, and those from the blank were mostly more negative than the measured ones. This layer's mean shift is negative from the blank and positive from the stack with no layer, so the calculation doesn't show which way it moves a threshold.", "threshold_shift_of_all_cells_V": {"mean": -0.199, "standard_error": 0.074, "cells": 127, "mean_from_the_stack_with_no_layer": 0.061}, "r2SCAN": {"vacuum_step_hafnia_less_silica_eV": -4.112, "slab_gap_eV": 1.665, "highest_filled_state_shares": {"Si": 0.04, "O": 0.95, "Hf": 0.0, "Ho": 0.01, "Ti": 0.0}, "lowest_empty_state_shares": {"Si": 0.0, "O": 0.2, "Hf": 0.04, "Ho": 0.0, "Ti": 0.75}, "threshold_shift_V": 1.807, "largest_force_left_eV_per_angstrom": 0.078, "dopants": {"Ho": {"effective_coordination_number": 5.24, "oxygen_bond_angstrom": 2.231, "share_of_its_oxygens_on_Si": 0.62, "share_of_its_oxygens_on_Hf": 0.42}, "Ti": {"effective_coordination_number": 4.63, "oxygen_bond_angstrom": 1.906, "share_of_its_oxygens_on_Si": 0.2, "share_of_its_oxygens_on_Hf": 0.7}}, "Si_O_Si_bridges": 39, "oxygens_on_one_Si": 18, "O_O_bonds": 0}, "structure_from_the_learned_potentials": {"cell_angstrom": [10.5, 10.5, 29.0], "elements": "Si O Si Si Si O O Si O O Si O O O O O Si O Si O O O O Si O Si Si O O O O Si O O O Si Si Si O O O Si Si Si Si O Si O O O O O O Si O O Si O O O O O O O O O Si O O Si O O Hf Hf O O O O Hf O Hf O O O O O O O Hf O O O O Hf Hf O O O Hf Hf O O Hf Hf O O O Hf O O O O O O O Hf Hf O Hf O O O O O O O O Hf O Hf O Hf Hf O O Hf O Hf O Hf O Hf Hf O Ho Ho O O O Ho Ti O O O O Ho O O O O O Ti O Ho Ho", "tags": "000101000001100001110101011000110100001110110110101011000011010011101011212221211122111211212222122122212211221122212211112211121211211221221111111111111111111111111", "positions_angstrom": [[4.517, 4.554, 6.14], [3.075, 4.313, 6.834], [4.161, 9.939, 6.158], [9.418, 0.672, 14.884], [8.043, 7.101, 6.223], [4.388, 0.612, 10.127], [4.951, 3.144, 5.484], [3.866, 0.668, 8.638], [1.1, 3.578, 8.5], [8.564, 9.489, 8.589], [5.426, 1.963, 6.501], [9.568, 8.181, 10.673], [1.716, 0.35, 12.328], [9.339, 2.092, 8.229], [1.422, 2.11, 6.393], [8.844, 5.83, 5.627], [1.598, 0.598, 6.974], [4.371, 7.808, 15.791], [2.901, 7.854, 12.253], [10.18, 0.322, 10.705], [9.036, 8.365, 6.285], [6.184, 3.058, 14.531], [6.899, 2.22, 7.066], [0.641, 3.854, 14.648], [2.257, 0.732, 8.452], [5.423, 6.791, 10.93], [8.998, 9.686, 10.238], [7.51, 6.721, 7.721], [4.508, 1.939, 7.855], [8.569, 0.456, 6.332], [0.782, 2.684, 11.796], [0.032, 7.329, 11.698], [5.689, 4.797, 7.247], [4.031, 1.473, 13.172], [2.621, 10.382, 5.938], [6.006, 6.187, 8.02], [9.541, 4.578, 6.342], [8.461, 1.982, 6.847], [5.928, 8.269, 10.829], [5.623, 5.973, 9.553], [7.736, 10.274, 11.003], [9.264, 9.726, 7.122], [3.05, 0.185, 13.197], [6.241, 6.084, 13.576], [1.624, 3.633, 6.948], [9.963, 7.496, 13.189], [0.334, 1.076, 11.994], [5.227, 0.574, 5.686], [3.883, 6.806, 11.491], [0.638, 4.596, 6.083], [5.007, 5.413, 14.38], [5.017, 7.252, 7.299], [8.622, 9.8, 14.972], [5.641, 8.564, 15.132], [9.304, 4.631, 7.976], [4.519, 5.859, 5.149], [5.155, 7.275, 5.672], [0.322, 10.137, 7.166], [0.083, 0.612, 16.075], [3.715, 9.337, 12.455], [6.736, 7.377, 5.288], [1.828, 4.92, 14.475], [4.384, 8.617, 5.251], [4.37, 9.854, 7.797], [1.52, 7.941, 11.41], [9.534, 3.673, 10.407], [10.376, 4.069, 11.765], [8.979, 3.137, 5.826], [2.537, 7.438, 13.725], [10.008, 3.449, 8.861], [2.665, 10.314, 14.75], [9.943, 3.99, 13.453], [3.658, 2.83, 22.33], [2.061, 6.516, 19.745], [8.901, 1.419, 21.845], [3.66, 1.457, 23.805], [1.911, 3.947, 22.028], [3.662, 10.445, 19.915], [0.159, 2.833, 22.326], [2.199, 10.23, 17.855], [5.515, 1.069, 19.618], [3.535, 5.114, 16.717], [5.407, 1.419, 21.844], [3.656, 6.717, 23.776], [1.536, 4.875, 18.638], [0.201, 7.496, 19.911], [7.182, 2.422, 20.25], [1.913, 9.204, 22.016], [5.54, 6.219, 19.807], [5.248, 10.077, 18.012], [7.159, 4.278, 23.849], [2.209, 7.741, 18.113], [3.655, 4.275, 23.851], [0.162, 8.087, 22.297], [5.407, 5.425, 23.414], [8.907, 3.944, 22.034], [1.549, 2.489, 14.716], [3.664, 9.513, 23.835], [8.911, 0.163, 23.422], [0.399, 8.814, 18.01], [5.406, 3.945, 22.038], [0.161, 4.278, 23.843], [7.161, 8.084, 22.301], [3.427, 3.942, 18.332], [0.158, 6.717, 23.768], [5.404, 6.672, 21.822], [3.658, 5.285, 19.928], [8.694, 6.622, 19.64], [5.416, 9.202, 22.019], [1.911, 6.677, 21.818], [3.556, 7.91, 20.225], [5.418, 4.625, 18.428], [7.156, 1.459, 23.806], [0.163, 9.515, 23.835], [0.16, 1.458, 23.796], [8.967, 1.109, 19.785], [3.663, 8.085, 22.298], [7.156, 6.718, 23.777], [7.314, 3.806, 18.676], [7.198, 6.491, 18.191], [9.282, 4.89, 18.803], [0.269, 7.841, 16.287], [8.903, 6.674, 21.819], [7.165, 9.514, 23.84], [3.662, 2.472, 19.944], [5.04, 7.609, 18.339], [0.128, 10.465, 19.407], [1.91, 5.425, 23.407], [0.202, 5.643, 11.504], [7.156, 2.831, 22.332], [0.244, 2.488, 20.121], [6.878, 8.671, 18.253], [8.908, 5.425, 23.409], [6.265, 7.717, 13.853], [7.204, 5.149, 20.284], [5.414, 0.163, 23.423], [1.914, 1.421, 21.843], [0.045, 3.552, 18.053], [8.911, 9.202, 22.017], [1.914, 0.163, 23.42], [5.963, 2.176, 18.063], [1.936, 1.146, 19.64], [2.074, 1.06, 16.105], [8.879, 2.348, 18.23], [5.611, 5.958, 16.568], [5.923, 1.358, 15.961], [7.618, 5.585, 14.357], [3.863, 2.193, 16.142], [6.25, 5.826, 12.004], [5.699, 10.229, 11.494], [7.795, 3.69, 14.971], [6.838, 8.185, 16.247], [5.592, 10.108, 14.802], [7.333, 10.445, 19.422], [8.929, 8.376, 18.316], [8.928, 7.733, 14.944], [7.036, 7.854, 20.223], [1.83, 2.383, 17.956], [10.325, 3.987, 16.075], [9.926, 0.996, 13.366], [7.361, 4.187, 16.629], [3.702, 9.053, 18.64], [8.36, 1.894, 15.282], [3.76, 3.457, 14.311], [2.314, 6.824, 15.627]]}, "structure_after_r2SCAN": {"cell_angstrom": [10.5, 10.5, 29.0], "elements": "Si O Si Si Si O O Si O O Si O O O O O Si O Si O O O O Si O Si Si O O O O Si O O O Si Si Si O O O Si Si Si Si O Si O O O O O O Si O O Si O O O O O O O O O Si O O Si O O Hf Hf O O O O Hf O Hf O O O O O O O Hf O O O O Hf Hf O O O Hf Hf O O Hf Hf O O O Hf O O O O O O O Hf Hf O Hf O O O O O O O O Hf O Hf O Hf Hf O O Hf O Hf O Hf O Hf Hf O Ho Ho O O O Ho Ti O O O O Ho O O O O O Ti O Ho Ho", "tags": "000101000001100001110101011000110100001110110110101011000011010011101011212221211122111211212222122122212211221122212211112211121211211221221111111111111111111111111", "positions_angstrom": [[4.517, 4.554, 6.14], [3.075, 4.313, 6.834], [4.161, 9.939, 6.158], [9.474, 0.492, 14.644], [8.043, 7.101, 6.223], [4.423, 0.598, 10.123], [4.951, 3.144, 5.484], [3.866, 0.668, 8.638], [1.1, 3.578, 8.5], [8.564, 9.489, 8.589], [5.426, 1.963, 6.501], [9.658, 8.093, 10.574], [1.895, 0.347, 12.1], [9.339, 2.092, 8.229], [1.422, 2.11, 6.393], [8.844, 5.83, 5.627], [1.598, 0.598, 6.974], [4.393, 7.57, 15.753], [2.984, 7.747, 12.148], [10.286, 0.236, 10.551], [9.036, 8.365, 6.285], [6.226, 2.997, 14.224], [6.899, 2.22, 7.066], [0.71, 3.621, 14.457], [2.257, 0.732, 8.452], [5.495, 6.693, 10.838], [9.072, 9.607, 10.188], [7.51, 6.721, 7.721], [4.508, 1.939, 7.855], [8.569, 0.456, 6.332], [0.857, 2.624, 11.673], [0.113, 7.219, 11.577], [5.689, 4.797, 7.247], [4.189, 1.307, 13.193], [2.621, 10.382, 5.938], [6.006, 6.187, 8.02], [9.541, 4.578, 6.342], [8.461, 1.982, 6.847], [5.988, 8.167, 10.647], [5.598, 5.832, 9.509], [7.869, 10.152, 11.077], [9.264, 9.726, 7.122], [3.166, 0.061, 13.015], [6.224, 5.969, 13.414], [1.624, 3.633, 6.948], [10.02, 7.336, 13.065], [0.466, 0.992, 11.806], [5.227, 0.574, 5.686], [3.984, 6.685, 11.456], [0.638, 4.596, 6.083], [4.959, 5.273, 14.144], [5.017, 7.252, 7.299], [8.754, 9.586, 14.819], [5.632, 8.326, 15.037], [9.304, 4.631, 7.976], [4.519, 5.859, 5.149], [5.155, 7.275, 5.672], [0.322, 10.137, 7.166], [0.125, 0.582, 15.838], [3.818, 9.216, 12.288], [6.736, 7.377, 5.288], [1.85, 4.724, 14.222], [4.384, 8.617, 5.251], [4.37, 9.854, 7.797], [1.603, 7.833, 11.31], [9.486, 3.61, 10.401], [10.422, 3.983, 11.668], [8.979, 3.137, 5.826], [2.605, 7.358, 13.624], [10.008, 3.449, 8.861], [2.69, 10.076, 14.502], [9.937, 3.823, 13.338], [3.761, 2.214, 22.044], [2.195, 5.901, 19.452], [9.004, 0.803, 21.559], [3.763, 0.841, 23.519], [2.014, 3.331, 21.742], [3.705, 9.848, 19.682], [0.262, 2.217, 22.04], [2.268, 9.737, 17.583], [5.591, 0.543, 19.322], [3.66, 4.709, 16.376], [5.51, 0.803, 21.558], [3.759, 6.101, 23.49], [1.661, 4.337, 18.277], [0.32, 6.918, 19.66], [7.271, 1.878, 19.968], [2.016, 8.588, 21.73], [5.619, 5.646, 19.514], [5.342, 9.527, 17.871], [7.262, 3.662, 23.563], [2.325, 7.183, 17.861], [3.758, 3.659, 23.565], [0.265, 7.471, 22.011], [5.51, 4.809, 23.128], [9.01, 3.328, 21.748], [1.691, 2.301, 14.542], [3.767, 8.897, 23.549], [9.014, -0.453, 23.136], [0.532, 8.266, 17.869], [5.509, 3.329, 21.753], [0.264, 3.662, 23.557], [7.264, 7.468, 22.015], [3.561, 3.38, 17.869], [0.261, 6.101, 23.482], [5.507, 6.056, 21.536], [3.781, 4.689, 19.607], [8.796, 6.068, 19.348], [5.519, 8.586, 21.733], [2.014, 6.061, 21.532], [3.683, 7.3, 19.947], [5.535, 4.11, 18.057], [7.259, 0.843, 23.52], [0.266, 8.899, 23.549], [0.264, 0.842, 23.51], [9.059, 0.587, 19.492], [3.766, 7.469, 22.012], [7.259, 6.102, 23.491], [7.413, 3.268, 18.371], [7.346, 5.994, 17.882], [9.389, 4.334, 18.569], [0.393, 7.52, 16.059], [9.006, 6.058, 21.533], [7.268, 8.898, 23.554], [3.808, 1.883, 19.606], [5.182, 7.059, 18.084], [0.216, 9.93, 19.155], [2.013, 4.809, 23.121], [0.303, 5.535, 11.416], [7.259, 2.215, 22.046], [0.329, 1.934, 19.868], [7.002, 8.176, 18.046], [9.011, 4.809, 23.123], [6.126, 7.587, 13.661], [7.288, 4.594, 19.972], [5.517, -0.453, 23.137], [2.017, 0.805, 21.557], [0.131, 3.029, 17.765], [9.014, 8.586, 21.731], [2.017, -0.453, 23.135], [6.12, 1.621, 17.751], [2.044, 0.591, 19.359], [2.108, 0.757, 15.877], [8.966, 1.819, 17.938], [5.757, 5.587, 16.302], [6.025, 1.236, 15.575], [7.54, 5.492, 14.323], [3.926, 2.021, 16.086], [6.401, 5.743, 11.86], [5.794, 10.095, 11.323], [7.87, 3.508, 14.642], [6.908, 7.849, 16.026], [5.598, 9.88, 14.797], [7.454, 9.907, 19.194], [9.046, 7.853, 18.075], [9.032, 7.522, 14.822], [7.14, 7.278, 19.966], [1.901, 1.871, 17.737], [10.409, 3.69, 15.877], [10.072, 0.826, 13.176], [7.485, 3.761, 16.358], [3.81, 8.501, 18.363], [8.33, 1.661, 14.917], [3.785, 3.336, 14.19], [2.418, 6.525, 15.428]]}, "notes_on_the_results": {"known_limit": "Where our DFT code holds a lanthanide's 4f shell in the core, it uses pslibrary's PAW files with an added f projector. That projector was set by agreement with VASP, so a repeat in VASP isn't wholly independent. "}, "run_times": ["melt and quench of 2 cells with the learned potential PET-MAD, 64 runs (165 atoms): 2,099 to 6,058 s each on 4 vCPUs (AMD EPYC, Intel Xeon).", "r²SCAN relaxation in our DFT code, 128 runs (165 atoms): 140 to 911 s each on 16 vCPUs (AMD EPYC, Intel Xeon).", "HSE06 single point in our DFT code, 4 runs (165 atoms): 481 to 736 s each on 16 vCPUs (AMD EPYC)."]}